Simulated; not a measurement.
{"formula": "CH8BeF4LiNO", "space_group": "P2_1/c", "property": "lattice thermal conductivity", "of": {"temperature_K": 300}, "method": {"name": "the phonons' Boltzmann equation with three-phonon, four-phonon and isotope scattering, and wave-like tunnelling between branches, on forces from r²SCAN+rVV10", "program": "The DFT code, phono3py 4.13 and FourPhonon 1.3, with our own scripts for the force constants", "known_error": "In our tests near 300 K, some in PBEsol, crystals that were too anharmonic for this method or had imaginary modes came out at 0.3 to 4 times the measured value."}, "notes": ["An element's sites are numbered in the order in which the structure lists them.", "Wavevectors q are in the reciprocal axes of the conventional cell.", "The remaining notes are on the crystal's structure and ground state.", "The gap in r²SCAN+rVV10 is typically 20 to 30% too narrow, by our tests."], "caution": "Some of these results are doubtful; see the notes after them.", "values": {"conductivity_W_per_m_K": null}, "structure": {"cell": {"a": 12.166, "b": 4.717, "c": 9.889, "beta": 98.98}, "sites": [["Li", "4e", 0.0058, 0.1737, 0.3502], ["Be", "4e", 0.1295, 0.1724, 0.1172], ["C", "4e", 0.3412, 0.7347, 0.485], ["O", "4e", 0.4573, 0.2286, 0.2824], ["N", "4e", 0.235, 0.7338, 0.3879], ["H", "4e", 0.17, 0.7321, 0.4428], ["H", "4e", 0.2281, 0.5867, 0.8285], ["H", "4e", 0.2284, 0.5582, 0.325], ["H", "4e", 0.3403, 0.5856, 0.0536], ["H", "4e", 0.3476, 0.538, 0.543], ["H", "4e", 0.3771, 0.2399, 0.2544], ["H", "4e", 0.4109, 0.7531, 0.4289], ["H", "4e", 0.4872, 0.086, 0.7599], ["F", "4e", 0.026, 0.2086, 0.6755], ["F", "4e", 0.1199, 0.655, 0.6122], ["F", "4e", 0.1325, 0.2149, 0.4734], ["F", "4e", 0.2353, 0.2517, 0.7209]], "relaxed_in": "r²SCAN+rVV10", "starting_structure": "a measured one from the Crystallography Open Database"}, "ground_state": {"method": "r²SCAN+rVV10", "program": "dft", "energy_above_hull_meV_per_atom": 34, "magnetic_order": "none"}, "notes_on_the_results": {"notes": ["The conductivity isn't settled, since the calculation gives its phonons a mean width of 64.4% of their frequencies, counting none as over 100%, which is too wide for the method, whose limit is 8%. That width may be the method's error, since the crystal has stiff bonds, with phonons up to 3606 cm⁻¹, and where such bonds swing, as in a molecular ion, this method can overstate four-phonon scattering. Without four-phonon scattering, whose calculated rates are unsure once they are so high, the mean width would be 7.3%. The fitted force constants give no imaginary phonon.", "Much of the heat would pass by tunnelling between modes, which this method overestimates in a crystal of weakly bound layers, chains or molecules. The solution itself came to 3.26 W/(m K), as a mean over directions. That and the figures below may be far off, and count as no values. In our tests, crystals that were too anharmonic mostly came out at 0.4 to 0.9 times their measured conductivities, but CuI at 4 times. The force constants were fitted to the forces in 70 randomly displaced supercells, with Born charges found by perturbation theory with r²SCAN.", "By direction, the solution came to 2.94 W/(m K) along a, 4.08 along b and 3.05 along c, and its principal values are 1.95, 3.75 and 4.08. The lowest lies 39° from the normal to b and c. The lowest isn't settled, since much of it is tunnelling between modes, which this method overestimates across weakly bound layers or chains.", "The heat capacity is 2.43 MJ/(m³ K). In displacements as large as classical thermal motion's, the cubic forces are 18% of the harmonic ones. The strongest bonds set that figure, which says little of a loosely held atom. Over all the modes, most of which carry little heat, the phonons' widths are on average 64.4% of their frequencies, and would be 7.3% without four-phonon scattering. Four-phonon collisions make 62% of the scattering of those that carry the heat.", "Half of the heat is carried by phonons below 93 cm⁻¹, and nine tenths below 751, in a spectrum that reaches 3606 and whose widest gap runs from 1706 to 3072. Half is carried by free paths of over 0.39 nm, in modes that hold 1.9% of the heat capacity. Half is carried by phonons that are faster than 2.0 km/s, and half by those that live longer than 0.26 ps. These medians follow whichever modes still carry the heat, so more scattering can raise them.", "By frequency, in steps of 100 cm⁻¹ from zero, the shares of the heat are 50, 1, 17, 12, 4, 5, 1, 2 and 7%, with 2% above 900. By branch, counted from the lowest at each wavevector, the first 6 carry 13, 16, 9, 1, 2 and 3%, and the other 198 together 55%.", "These are the 8 modes with the largest shares of the heat on this mesh of 63 wavevectors, each with its number of equivalent wavevectors, its frequency, speed and lifetime, and their joint share: branch 2 at q = (0, 1/7, 0), ×2, 31 cm⁻¹, 3.0 km/s, 1.1 ps, 6.2%; branch 3 at q = (0, 1/7, 0), ×2, 45 cm⁻¹, 3.9 km/s, 0.56 ps, 5.4%; branch 1 at q = (0, 1/7, 0), ×2, 22 cm⁻¹, 2.4 km/s, 1.4 ps, 4.8%; branch 2 at q = (0, 0, 1/3), ×2, 33 cm⁻¹, 2.7 km/s, 0.54 ps, 3.0%; branch 1 at q = (1/3, 0, −1/3), ×2, 31 cm⁻¹, 2.1 km/s, 0.95 ps, 2.8%; branch 2 at q = (1/3, 1/7, 0), ×4, 37 cm⁻¹, 2.5 km/s, 0.34 ps, 2.3%; branch 3 at q = (0, 0, 1/3), ×2, 52 cm⁻¹, 2.2 km/s, 0.38 ps, 1.4%; branch 2 at q = (1/3, 0, 0), ×2, 19 cm⁻¹, 1.6 km/s, 0.86 ps, 1.4%. The modes nearest Γ also stand for the longer waves that the mesh misses, so their shares, and those of the lowest frequencies, depend on the mesh. The four-phonon rates are sampled at random, so the lifetime and share of a mode that is scattered mostly that way can be far off.", "It would be 11% higher without four-phonon scattering, the same with one isotope of each element, and the same by relaxation times, which treat every collision as resisting the flow. Tunnelling between modes gives 98% of it, or 3.2 W/(m K), which is left out of the shares of the heat above. In grains of 100 nm, whose walls scatter every phonon, it is 3.26 W/(m K), or 100% as much. That includes 3.2 W/(m K) of tunnelling, which was calculated again with the walls' scattering added to the modes' widths. Of the heat in those grains, tunnelling aside, half is carried below 105 cm⁻¹ and nine tenths below 754, and the lowest three branches carry 37%. Tunnelling isn't calculated again for the mean values without four-phonon scattering and with one isotope of each element, but is held at 3.2 W/(m K).", "By the fitted force constants, the lowest optical mode at Γ is 49 cm⁻¹, moving the atoms mostly along b, with 67% of its kinetic energy on O and 15% on F; and the lowest mode of the waves that double the cell, at q = (1/2, 0, 0), is 21 cm⁻¹, moving the atoms mostly along b, with 66% of its kinetic energy on F (17% on F1 and 17% on F2) and 10% on N. Under 40 cm⁻¹ the fit can be off by tens of cm⁻¹, and can hide a weak instability. A mode can be low because its atoms are heavy, so these shares needn't show which atom is held most loosely.", "At 300 K its phonons are strongly damped. Heat then also shifts their frequencies, which is left out, and can change the value by a third or more. The widths and the four-phonon share may be too high, and the conductivity too low, since the crystal has stiff bonds, with phonons up to 3606 cm⁻¹, and where such bonds swing, as in a molecular ion, this method can overstate four-phonon scattering. Hydrogen's zero-point motion is large, and its effect on the force constants is left out. In our test, r²SCAN gave LiH 1.5 times its measured conductivity, and NaH 3 times a pressed pellet's.", "In its harmonic spectrum, by frozen waves, a mode at Γ or on the zone's boundary is too soft, beside the calculation's noise, to be sure of its frequency or that it's real.", "The remaining notes are on the crystal's structure and ground state.", "Its volume ends 6% smaller than in the measured structure from which it began. The calculation leaves out thermal and zero-point expansion."]}, "run_times": {"this_property": ["Drawing of randomly displaced supercells: 17 s on 4 vCPUs (AMD EPYC).", "r²SCAN+rVV10 single point, 74 runs: from 10 s (272 atoms, 2 k-points) to 67 s (340 atoms, 3 k-points) on 16 vCPUs, summing to 35 min.", "r²SCAN DFPT permittivity and Born charges with their ground state (68 atoms, 24 k-points, further k-points of its own for the field's response): 27 s on 16 vCPUs (Intel Xeon).", "phono3py and FourPhonon, phonon Boltzmann transport with three-phonon scattering and randomly sampled four-phonon processes, after a fit of force constants to given forces (68 atoms, 63 three-phonon q-points): 61 min on 32 vCPUs (Intel Xeon).", "Together these used 42 vCPU-hours."]}}